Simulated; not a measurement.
{"formula": "La2IrPt3Al4", "space_group": "P-4m2", "property": "electron–phonon coupling and superconductivity", "method": {"name": "Harmonic phonons and their coupling to the electrons by linear response in r²SCAN, without spin–orbit coupling, and then the isotropic Eliashberg equations, with an assumed μ* of 0.13, the conventional value (arXiv:cond-mat/9604124), which we take at the phonons' root mean square energy", "program": "dft", "known_error": "In our tests on 39 superconductors it gave 0.3 to 5.5 times the measured transition temperature, and typically 1.3 times, on 20 its λ was typically 1.5 times the value inferred from experiment, and a few metals that hardly superconduct, or don't, got transitions of up to 12 K."}, "notes": ["The mesh of phonons stands for a supercell 12 Å wide. The electrons' smearing of 0.4 eV, with which the phonons were calculated, can hide a weak charge-density wave. For the sums over the Fermi surface, the phonons and their coupling were interpolated onto a much denser mesh.", "Spin–orbit coupling is left out, which may matter with Ir and Pt.", "Our own script gets the gap at 0 K, which is Δ and not 2Δ, from the isotropic transition by Mitrović's fit, the coherence length from that gap, and the penetration depth from λ and the plasma energy, as means over directions for a crystal without defects."], "values": {"electron_phonon_coupling_lambda": 0.67, "lambda_by_the_element_that_moves": {"La": 0.18, "Ir": 0.07, "Pt": 0.3, "Al": 0.13}, "three_lowest_branches_share_of_lambda_percent": 31, "most_strongly_coupled_share_of_the_zone_that_gives_half_of_lambda_percent": 45, "superconducting_temperature_K": 2.7, "superconducting_temperature_at_other_mu_star_K": {"0.10": 3.7, "0.16": 1.8}, "superconducting_temperature_anisotropic_K": 3.0, "superconducting_temperature_by_mcmillans_formula_K": 3.0, "superconducting_temperature_by_allen_and_dynes_formula_K": 3.1, "superconducting_gap_meV": 0.41, "gap_spread_percent": 35, "london_penetration_depth_nm": 65, "coherence_length_nm": 130, "sommerfeld_coefficient_with_phonon_enhancement_mJ_per_K2_per_mol_of_formula_units": 26, "states_of_both_spins_at_fermi_level_per_eV_per_atom": 0.67, "plasma_energy_eV": 3.9, "root_mean_square_fermi_speed_1e6_m_per_s": 0.41, "coupling_weighted_logarithmic_mean_phonon_energy_meV": 11, "coupling_weighted_root_mean_square_phonon_energy_meV": 17, "lambda_times_mean_square_phonon_energy_meV2": 190, "phonon_energy_below_which_half_of_lambda_lies_meV": 10, "highest_phonon_energy_meV": 45}, "structure": {"cell": {"a": 4.295, "c": 10.428}, "sites": [["La", "2g", 0, 0.5, 0.2474], ["Ir", "1a", 0, 0, 0], ["Pt", "1b", 0.5, 0.5, 0], ["Pt", "2g", 0, 0.5, 0.6332], ["Al", "1c", 0.5, 0.5, 0.5], ["Al", "1d", 0, 0, 0.5], ["Al", "2g", 0, 0.5, 0.8767]], "relaxed_in": "r²SCAN", "starting_structure": "a calculated one from the Alexandria database"}, "ground_state": {"method": "r²SCAN", "program": "dft", "energy_above_hull_meV_per_atom": 9, "magnetic_order": "none"}, "notes_on_the_results": {"notes": ["The anisotropic transition temperature is from equations that let the gap vary over the Fermi surface, and follow the density of states away from the Fermi level. At a quarter of that temperature, the middle 90% of the states at the Fermi level have gaps of 0.39 to 0.55 meV, a spread of 35% of their mean.", "With an eighth of the points on the mesh for the Fermi surface, λ comes out within 1%, and the transition within 0.1 K. The full mesh's density of states is within 3% of the converged one. The phonons' own mesh wasn't refined. At q = (0, 0, 0.5), q = (0.5, 0, 0.5) and q = (0.5, 0.5, 0.5) in the reciprocal axes of the cell that is given, where a distortion would double the primitive cell, the phonons are merely interpolated, so an instability there could be missed."]}, "run_times": {"this_property": ["r²SCAN single point, 2 runs (10 atoms): 11 s (64 k-points) and 35 s (486 k-points) on 4 vCPUs (Intel Xeon).", "r²SCAN relaxation (10 atoms, 196 k-points, 6 steps): 41 s on 4 vCPUs (Intel Xeon).", "r²SCAN DFPT electron–phonon coupling with its ground state, Boltzmann resistivity and Eliashberg equations (10 atoms, 216 k-points, 8-point q-mesh, 4,096-point fine k- and q-mesh): 31 min on 60 vCPUs (Intel Xeon).", "Together these used 31 vCPU-hours."]}}